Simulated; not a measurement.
{"formula": "Rb3Ag2CaBr9", "space_group": "P-3m1", "property": "electric field gradients and quadrupole couplings", "method": {"name": "r²SCAN+rVV10", "program": "dft", "known_error": "In our tests on 74 crystals, 83 quadrupole couplings of various elements lay typically 10% from the measured ones, and within 25% four times in five, though small ones can be far off."}, "notes": ["The gradients are for atoms at rest. Vzz is the tensor's principal value of largest size. A coupling is the size of eQVzz/h, for the isotope's tabulated quadrupole moment Q (Stone, IAEA, INDC(NDS)-0833, 2021). A site's number counts its element's sites in the structure's order."], "caution": "Some of these results are doubtful; see the notes after them.", "structure": {"cell": {"a": 7.664, "c": 9.461}, "sites": [["Rb", "1a", 0, 0, 0], ["Rb", "2d", "1/3", "2/3", 0.3354], ["Ag", "2d", "1/3", "2/3", 0.8436], ["Ca", "1b", 0, 0, 0.5], ["Br", "3e", 0.5, 0, 0], ["Br", "6i", 0.1699, 0.8301, 0.6753]], "relaxed_in": "r²SCAN+rVV10", "starting_structure": "a calculated one from the Alexandria database"}, "values": {"sites": {"Rb1": {"Vzz_1e21_V_per_m2": -0.33, "asymmetry": 0.0, "isotope": "87Rb", "quadrupole_coupling_size_MHz": 1.05, "highest_NQR_line_MHz": 0.526}, "Rb2": {"Vzz_1e21_V_per_m2": 0.28, "asymmetry": 0.0, "isotope": "87Rb", "quadrupole_coupling_size_MHz": 0.889, "highest_NQR_line_MHz": 0.444}, "Ag": {"Vzz_1e21_V_per_m2": -0.58, "asymmetry": 0.0}, "Ca": {"Vzz_1e21_V_per_m2": -0.54, "asymmetry": 0.0, "isotope": "43Ca", "quadrupole_coupling_size_MHz": 0.537, "highest_NQR_line_MHz": 0.115}, "Br1": {"Vzz_1e21_V_per_m2": 50.3, "asymmetry": 0.01, "Vzz_axis": "towards a neighbouring Ag", "isotope": "79Br", "quadrupole_coupling_size_MHz": 376, "highest_NQR_line_MHz": 188}, "Br2": {"Vzz_1e21_V_per_m2": 21.0, "asymmetry": 0.03, "Vzz_axis": "along its bonds to Ag and Ca", "isotope": "79Br", "quadrupole_coupling_size_MHz": 157, "highest_NQR_line_MHz": 78.6}}}, "ground_state": {"method": "r²SCAN+rVV10", "program": "dft", "energy_above_hull_meV_per_atom": 55, "magnetic_order": "none"}, "notes_on_the_results": {"notes": ["By Löwdin's projections, Br1's p orbital along the axis of Vzz holds 1.56 electrons, and the two across it 1.96 each on average; Br2's p orbital along the axis of Vzz holds 1.73 electrons, and the two across it 1.92 each on average. These counts move charge from anions to cations, so they compare only between sites with like neighbours, and to about 0.03 electron. In our tests such counts followed large changes of a gradient, but not always those of about 10%.", "At Rb1, Rb2, Ag and Ca, a coarser mesh of k-points may change the gradient by up to a quarter, or by 0.04 × 10²¹ V/m² where it is small.", "The remaining notes are on the crystal's structure and ground state.", "The ground state's Fermi level lies about 0.2 eV below a gap of about 3.3 eV, with 2 holes between them for every 15 atoms.", "By the formula's charges, there are holes on its Ag or its anions, which r²SCAN+rVV10 may spread too far. So the real crystal may have moments or a gap, as most other salts with such holes do in our calculations."]}, "run_times": {"this_property": ["r²SCAN+rVV10 single point with electric field gradients, 2 runs (15 atoms): 17 s (243 k-points) and 24 s (525 k-points) on 16 vCPUs (Intel Xeon).", "r²SCAN+rVV10 single point (15 atoms, 243 k-points): 17 s on 16 vCPUs (Intel Xeon).", "Together these used 15 vCPU-minutes."]}}